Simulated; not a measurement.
{"formula": "NpBr3", "space_group": "P6_3/m", "property": "dielectric response", "method": {"name": "r²SCAN+rVV10 finite displacements for the vibrations and the Born charges, by forces and Berry phases, and HSE06 perturbation theory for the electronic permittivity, at 0 K, in its magnetic order and averaged over that order's domains", "program": "dft", "known_error": "In our tests of this method on magnetic insulators in which HSE06 gave a value, most of them with a U, the electronic permittivity was typically 5% from the measured one (12 crystals, whose mean errors reached 10%), and the static one typically 7% (15, many measured at room temperature, whose mean errors reached 21%)."}, "notes": ["The indices and the reflectance, at normal incidence, hold well below the gap and above the vibrations, and the polarisability is by Clausius and Mossotti's relation. A single permittivity is a mean over directions, and the single index and the reflectance follow from the mean electronic permittivity. The principal indices are listed lowest first, and the birefringence is their spread.", "Tensors have x along a and y in the plane of a and b, and a Born tensor is that of the atom at its site's listed position, with a row for each direction of the field.", "The listed frequencies are harmonic, at Γ and transverse, with each degenerate set given once. Stability away from Γ wasn't calculated.", "The values leave out spin–orbit coupling.", "The remaining notes are on the crystal's structure and ground state.", "A partly filled 5f shell has several states in r²SCAN, and a calculation can end in one that is up to 0.1 eV per atom above the lowest, with another gap and another ranking of the magnetic orders.", "The ground state's moments on neptunium are the spins alone, without the orbital moments that spin–orbit coupling brings. The real moments on neptunium, and their order, may be quite different, or they may vanish.", "r²SCAN puts the filled 5f levels of neptunium too high and the empty ones too low, so the real gap may be much wider than r²SCAN's, as it was by 1.5 to 2 eV in our tests of three dioxides.", "With spin–orbit coupling a gap in r²SCAN+rVV10 is usually too narrow, so it needn't be nearer the real one than the gap without.", "r²SCAN+rVV10 can choose the wrong magnetic order, or give one to a crystal that really has none."], "caution": "Some of these results are doubtful; see the notes after them.", "structure": {"cell": {"a": 7.901, "c": 4.406}, "sites": [["Np", "2c", "1/3", "2/3", 0.25], ["Br", "6h", 0.3845, 0.0852, 0.25]], "relaxed_in": "r²SCAN+rVV10", "starting_structure": "a measured one from the Crystallography Open Database"}, "values": {"static_permittivity": 9.69, "electronic_permittivity": 4.48, "ionic_permittivity": 5.21, "refractive_index": 2.12, "principal_refractive_indices": [2.095, 2.095, 2.161], "birefringence": 0.066, "reflectance_below_the_gap": 0.128, "electronic_polarisability_Å3_per_formula_unit": 15.3, "static_permittivity_tensor": [[9.14, 0, 0], [0, 9.14, 0], [0, 0, 10.8]], "electronic_permittivity_tensor": [[4.39, 0, 0], [0, 4.39, 0], [0, 0, 4.67]], "born_charges_e": [{"site": "Np", "mean": 4.07, "tensor": [[3.84, 0, 0], [0, 3.84, 0], [0, 0, 4.54]]}, {"site": "Br", "mean": -1.36, "tensor": [[-0.72, -0.05, 0], [-0.05, -1.84, 0], [0, 0, -1.51]]}], "infrared_active_frequencies_cm-1": [105, 108, 132], "permittivity_that_each_adds": [2.78, 2.04, 0.39], "other_optical_frequencies_cm-1": [64, 69, 78, 112, 115, 123, 123, 138, 140, 146, 166], "highest_polar_longitudinal_frequency_cm-1": 164}, "ground_state": {"method": "r²SCAN+rVV10", "program": "dft", "energy_above_hull_meV_per_atom": 0, "magnetic_order": "antiferromagnetic", "kind_of_order_is_decided_in_this_method": false}, "notes_on_the_results": {"notes": ["Perturbation theory here doesn't take r²SCAN with spin, so the electronic permittivity is HSE06's, on the same structure. The field's k-mesh was a little too coarse. So HSE06's response is corrected by half of the change that PBEsol+U shows from that mesh to a converged one, since HSE06's electronic permittivity changed by about that share in our tests. Uncorrected, the mean electronic permittivity is 4.46.", "Of the 5.21 that the ions add to the mean permittivity, 2.78 comes from the vibration at 105 cm⁻¹ (kinetic energy 56% Br and 44% Np) and 2.04 from that at 108 cm⁻¹ (50% Np and 50% Br). The polar vibrations' mean frequency, weighted by what each adds and taken over inverse squares, is 108 cm⁻¹.", "The lowest optical vibration's kinetic energy is 91% Np, and the highest one's 100% Br.", "The structure's symmetry forbids piezoelectricity.", "For comparison, the crystal was relaxed again and calculated wholly in PBEsol, with a U of 4 eV on Np, without dispersion forces. Its volume there is 1.1% smaller. Its gap on the k-mesh is then 3.30 eV. That gives a mean electronic permittivity of 4.93 and a static one of 9.60, with the lowest vibration at 63 cm⁻¹. That relaxation, and any run in PBEsol with phonons or Berry phases, count in this record's times, but not in its values.", "The remaining notes are on the crystal's structure and ground state.", "In its magnetic order, a distortion shifts atoms by up to 0.04 Å, which is averaged out in the structure that is given.", "Its orders lie further apart than couplings of spins could put them, mostly by their fillings of the 5f orbitals, so the order is in doubt."]}, "run_times": {"this_property": ["r²SCAN+rVV10 finite-difference Γ-point phonons with their ground state (16 atoms, 36 k-points, spin-polarised): 28 min on 16 vCPUs (AMD EPYC).", "r²SCAN+rVV10 single point with Berry-phase polarisation, 9 runs (16 atoms, 4×4×4 k-mesh, spin-polarised): 59 s to 4.6 min each on 16 vCPUs, summing to 32 min.", "HSE06 single point (16 atoms, 12 k-points, spin-polarised): 3.6 min on 16 vCPUs (AMD EPYC).", "HSE06 DFPT permittivity and Born charges with their ground state (16 atoms, 12 k-points, spin-polarised): 42 min on 32 vCPUs (Intel Xeon).", "PBEsol+U single point, 6 runs (16 atoms, spin-polarised): from 10 s (12 k-points, light settings) to 32 s (18 k-points) on 4 vCPUs, summing to 2.1 min.", "PBEsol+U single point, 3 runs (16 atoms, spin-polarised): from 13 s (96 k-points) to 46 s (18 k-points) on 16 vCPUs (AMD EPYC), summing to 80 s.", "PBEsol+U search for the lowest filling of the orbitals, 3 runs (16 atoms, 9 k-points, spin-polarised, light settings): 5 to 79 s each on 4 vCPUs (AMD EPYC), summing to 93 s.", "PBEsol+U single point with band energies, 4 runs (16 atoms, 96 k-points, spin-polarised): from 22 s to 37 s (both of those: bands at 35 k-points) on 16 vCPUs, summing to 1.9 min.", "PBEsol+U DFPT permittivity and Born charges with their ground state, 2 runs (16 atoms, spin-polarised): 2.4 min (12 k-points) and 4.6 min (18 k-points, 144-point k-mesh for the field's response in a reduced basis) on 16 vCPUs (AMD EPYC).", "PBEsol+U relaxation (16 atoms, 18 k-points, spin-polarised, 5 steps): 33 s on 16 vCPUs (AMD EPYC).", "PBEsol+U DFPT Γ-point phonons, permittivity and Born charges with their ground state (16 atoms, 18 k-points, 144-point k-mesh for the field's response in a reduced basis, spin-polarised): 11 min on 16 vCPUs (AMD EPYC).", "Together these used 46 vCPU-hours."]}}